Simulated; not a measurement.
{"property": "formation energy and charge levels of a defect in a 2D semiconductor or insulator", "host": "monolayer arsenene (buckled honeycomb)", "formula": "As", "defect": "an adatom of Pd", "symbol": "Pd_ad", "series": ["Adatoms on monolayer arsenene, with what is put in changing", "Monolayers with Pd as an adatom, with the host changing"], "method": "Plane-wave PAW DFT in our DFT code, on a free-standing monolayer that repeats only in its plane, with no symmetry and no vibrations. r²SCAN+rVV10 made 102 rough relaxations in a cell of 32 sites at one k-point, from different sites, remade bonds, random moves and net spins, and from the lowest neutral shapes among 120 relaxations in a learned potential. The search had no starts from the learned potential PET-MAD. In 3,051 other cases its starts gave a neutral form over 0.1 eV (4% of a typical gap) below the other first starts' in 1.0%, and such a form of another defect in 2.4%. That test covered only neutral states. r²SCAN+rVV10 relaxed the lowest few at each charge in the main cell of 72 sites at Γ, and HSE06, which has no dispersion here, relaxed the lowest few of those, and each charge's shape at the next. r²SCAN+rVV10 also tried HSE06's lowest. rev-vdW-DF2 relaxed only r²SCAN+rVV10's lowest, or failing that HSE06's. Each of these three functionals has its own lattice, which is held. Forces were brought under 0.025 eV/Å. The charges from −2 to +2 were tried. The screened hybrid is a single point on HSE06's structure. It is r²SCAN with a share of exact exchange that follows the sheet's calculated screening, from 8% at short range to 100% at long range. Spin–orbit coupling is only in the values that name it, which are single points with any moment along the normal. Each listed charge's lowest state in the main cell was tested by our DFT code's search for lower electronic states. A charged cell is corrected to a lone defect by our own form of the dielectric-slab correction (after Komsa and others, Phys. Rev. X 4, 031044), with r²SCAN+rVV10's static polarisabilities and the far atoms' potentials.", "lab_check_and_known_error": "This kind missed its lab check for levels, sites and ionisation energies, and passed it for the type of doping. The levels were measured by tunnelling in Mo and W dichalcogenides on substrates, while these sheets are free, and are themselves uncertain by 0.1 to 0.35 eV. With spin–orbit shifts added, HSE06's one-electron levels missed 21 measured depths by 0.30 eV on average (14% of the gap, against a mark of 10%), mostly by being shallower, and ordered 87% of clearly different pairs rightly. Its charge transition levels missed 12 by 0.29 eV (15%), the screened hybrid's by 0.27 (14%), and both ordered only 55% rightly. HSE06 had the measured type of doping in 24 of 26 cases, and the site, shape or spin in 10 of 14, some of them measured on thicker crystals, and two hosts' ionisation energies missed by 3% on average. Before doubtful measurements were set aside those were 25 of 29, 10 of 15 and, for three hosts, 6%. No formation energy was checked against a measurement. In r²SCAN+rVV10, and mostly in Mo and W dichalcogenides, a cell about twice as large moved formation energies and levels by 0.02 eV on average (under 1% of the mean energy or gap), though a shallow carrier's can move by 0.2. In that functional VASP repeated 49 formation energies to 0.02 eV on average (0.7% of their mean size), and 99 levels to under 0.01 eV (0.3% of the gap). In 59 cases from across this kind, a search with three times the starts found an HSE06 state that was over 0.1 eV lower (4% of a typical gap) at 10 of 195 charges, by up to 0.85 eV, though at none in a Mo or W dichalcogenide.", "definitions": "A defect counts as named while its guests stay near their sites and no other atom leaves its own by most of a bond. Other defects of the same atoms, such as swaps, weren't searched in full. Charge transition levels are thermodynamic, between the lowest shapes and spins found at each charge, and include the weakly screened energy of charging a sheet in vacuum. Of the band gaps, only the screened hybrid's and G₀W₀'s have that energy too, so a level just beyond another method's edge (a negative depth) can be inside a free sheet's gap. The screened hybrid's depths can be a few tenths of an eV too large, as its gap is mostly wider than G₀W₀'s and lacks spin–orbit coupling. A substrate or a dielectric would narrow the gap, and make donors and acceptors shallower. A carrier spreads over the cell if its mean weight on the outer half of the atoms is over 60% of that on all. A charge that is only such a carrier isn't counted, and a method that doesn't hold a charge has no value for its levels. A defect that is positive at mid-gap acts as a donor, and one that is negative as an acceptor, while a neutral one may still be a deep trap. There two charges are given where a level lies within 0.1 eV, and a neutral defect's spread carrier counts as given up. The screening length is 2π times the in-plane polarisability. One-electron levels are Kohn–Sham eigenvalues above that method's valence band, aligned by the far atoms with no charge correction. They're among the ten bands on either side of the last filled one, less those that spread over the cell. Without spin or spin–orbit coupling each holds two electrons. HSE06's solid reservoirs have r²SCAN+rVV10's cells, which are scaled to its own minimum unless they hold layers, chains or molecules. In a limit that is rich in one of the host's elements, the monolayer sets the other's, and no further compound is considered. A method in which the monolayer is unstable against its elements has no such limits. Heights count from the bent sheet, and nearest atoms are in Å from the defect's middle, with z along the normal. Moments are Hirshfeld's. A small v is a vacancy.", "notes": ["HSE06 suits metals poorly, so its formation energies that rest on metallic Pd are less sure, though the levels don't rest on that. In HSE06, r²SCAN+rVV10 and rev-vdW-DF2 that metal has a cohesion of about 3.0, 4.4 and 4.0 eV an atom.", "Pd_ad(+1) bends or strains the whole cell, so its energy depends on the cell's size.", "Pd_ad(-1) is counted, in r²SCAN+rVV10 and the runs that start from it, with another shape. There: One Pd lies 0.82 Å beyond the sheet's outer plane of atoms, in line with a site of As on the sheet's far side along the normal, with 4 As at 2.38, 2.48 and 2.52 (×2) Å. Of the host's atoms, these have drawn apart: As–As from 2.47 to 3.73 Å. The sheet bends by 0.6 Å across the cell.", "Pd_ad(-2) bends or strains the whole cell, so its energy depends on the cell's size.", "Pd_ad(-2) fits the model of its charge poorly, so its correction is less sure.", "In HSE06 the level to the charge +2 lies well inside the valence band, and isn't listed.", "In HSE06 the charge +1 is stable over less than 0.15 eV, which is within the method's error."], "host_values": {"lattice_constants_Å": {"HSE06": [3.566], "r²SCAN+rVV10": [3.562], "rev-vdW-DF2": [3.593]}, "bonds_in_HSE06_Å": {"As–As": [2.47]}, "band_gap_eV": {"HSE06": 2.27, "screened hybrid": 3.08, "r²SCAN+rVV10": 1.92, "rev-vdW-DF2": 1.56, "r²SCAN+rVV10 with spin–orbit coupling": 1.8, "G₀W₀ from r²SCAN, on HSE06's structure": 3.05}, "valence_band_from_the_vacuum_eV": {"HSE06": -5.86, "screened hybrid": -6.29, "r²SCAN+rVV10": -5.67, "rev-vdW-DF2": -5.49, "r²SCAN+rVV10 with spin–orbit coupling": -5.54}, "static_screening_length_in_r²SCAN+rVV10_Å": 25.6}, "states": [{"charge": 1, "method": "HSE06", "net_spin_μB": 1, "structure": "One Pd lies 1.50 Å beyond the sheet's outer plane of atoms, bridging two atoms, with 3 As at 2.45 (×2) and 2.94 Å. The sheet bends by 0.6 Å across the cell.", "largest_moments_μB": ["Pd 0.50", "As 0.12", "As 0.12", "As 0.07", "As 0.07"], "Bader_charges_e": ["Pd +0.07"], "charge_correction_eV": 0.76, "nearest_atoms": ["Pd 0.00 0.00 1.68", "As 1.62 -0.48 -0.10", "As -1.62 -0.48 -0.10", "As 0.00 2.51 0.14", "As 0.00 -1.68 -1.52", "As 0.00 -3.51 0.16"], "next_states_found": [{"higher_by_eV": {"HSE06": 0.19}, "net_spin_μB": 1, "structure": "One Pd lies 1.17 Å beyond the sheet's outer plane of atoms, in line with a site of As on the sheet's far side along the normal, with 4 As at 2.51 (×2), 2.53 and 2.57 Å. The sheet bends by 0.4 Å across the cell."}]}, {"charge": 0, "method": "HSE06", "net_spin_μB": 0, "structure": "One Pd lies 1.21 Å beyond the sheet's outer plane of atoms, in line with a site of As on the sheet's far side along the normal, with 4 As at 2.49 (×3) and 2.51 Å.", "Bader_charges_e": ["Pd -0.14"], "nearest_atoms": ["Pd 0.00 0.00 1.93", "As 0.00 -2.19 0.75", "As 1.89 1.10 0.74", "As -1.89 1.10 0.74", "As 0.00 0.00 -0.58"], "next_states_found": [{"higher_by_eV": {"HSE06": 0.02}, "net_spin_μB": 0, "structure": "One Pd lies 1.52 Å beyond the sheet's outer plane of atoms, in a hollow, with 3 As at 2.52 Å. The sheet bends by 0.3 Å across the cell."}]}, {"charge": -1, "method": "HSE06", "net_spin_μB": 1, "structure": "One Pd lies 1.55 Å beyond the sheet's outer plane of atoms, in a hollow, with 3 As at 2.51 Å. The sheet bends by 0.2 Å across the cell.", "largest_moments_μB": ["As 0.13", "As 0.13", "As 0.13"], "Bader_charges_e": ["Pd -0.22"], "charge_correction_eV": 0.66, "nearest_atoms": ["Pd 0.00 0.00 2.05", "As 1.68 -0.97 0.46", "As 0.00 1.94 0.46", "As -1.68 -0.97 0.46", "As 0.00 -2.08 -0.94", "As -1.80 1.04 -0.94", "As 1.80 1.04 -0.94"], "next_states_found": [{"higher_by_eV": {"HSE06": 0.02}, "net_spin_μB": 1, "structure": "One As lies 0.80 Å outwards and 0.64 Å sideways from a site of As, with 1 Pd at 2.39 Å and 2 As at 2.46 Å. From it, that site's other neighbours are 1 As at 3.74 Å. One Pd lies 0.94 Å beyond the sheet's outer plane of atoms, with 4 As at 2.39, 2.48 and 2.55 (×2) Å. The sheet bends by 0.5 Å across the cell."}]}, {"charge": -2, "method": "HSE06", "net_spin_μB": 0, "structure": "One As lies 0.89 Å outwards and 0.61 Å sideways from a site of As, with 1 Pd at 2.41 Å and 2 As at 2.48 and 2.50 Å. From it, that site's other neighbours are 2 As at 3.01 and 4.63 Å. One Pd lies 1.07 Å inwards and 0.49 Å sideways from a site of As, with 5 As at 2.41, 2.43, 2.46, 2.66 and 2.96 Å. Of the host's atoms, these have drawn apart: As–As from 2.47 to 3.77 Å. The sheet bends by 0.9 Å across the cell.", "Bader_charges_e": ["As -0.03", "Pd -0.28"], "charge_correction_eV": 2.81, "nearest_atoms": ["As -0.12 0.51 -1.70", "Pd 0.12 -0.51 0.46", "As -1.94 1.09 -0.09", "As 1.76 1.28 0.52", "As -0.23 -2.58 1.75", "As 1.25 2.56 -1.47", "As 1.49 -3.11 0.07", "As -1.72 -3.08 -0.16", "As -2.18 3.16 -1.39", "As 3.53 -0.12 -0.43", "As -3.78 -0.20 -1.10", "As 3.44 -2.03 1.15", "As -0.26 3.92 -0.07"], "next_states_found": [{"higher_by_eV": {"HSE06": 0.02}, "net_spin_μB": 0, "structure": "One As lies 1.27 Å outwards and 0.73 Å sideways from a site of As, with 1 Pd at 2.43 Å and 2 As at 2.48 Å. From it, that site's other neighbours are 2 As at 3.24 and 4.83 Å. One Pd lies 0.46 Å inwards and 0.67 Å sideways from a site of As, with 6 As at 2.43, 2.45, 2.47, 2.73, 2.86 and 2.95 Å. Of the host's atoms, these have drawn apart: As–As from 2.47 to 3.69 Å. The sheet bends by 0.9 Å across the cell."}, {"higher_by_eV": {"HSE06": 0.17}, "net_spin_μB": 0, "structure": "One Pd lies 1.57 Å beyond the sheet's outer plane of atoms, in a hollow, with 3 As at 2.50 Å."}]}], "lowest_neutral_shapes_of_the_search": [{"method": "r²SCAN+rVV10, roughly, in the small cell", "above_the_lowest_eV": 0.0, "net_spin_μB": 0, "structure": "One Pd lies 1.18 Å beyond the sheet's outer plane of atoms, in line with a site of As on the sheet's far side along the normal, with 4 As at 2.44, 2.46 (×2) and 2.51 Å."}, {"method": "r²SCAN+rVV10, roughly, in the small cell", "above_the_lowest_eV": 0.04, "net_spin_μB": 0, "structure": "One Pd lies 1.51 Å beyond the sheet's outer plane of atoms, in a hollow, with 3 As at 2.46 and 2.50 (×2) Å."}], "run_times": ["r²SCAN+rVV10 single point in our DFT code (32 atoms): 14 s on 4 vCPUs (AMD EPYC).", "r²SCAN+rVV10 rough relaxations of the search, up to eight in turn, in our DFT code, 21 runs (33 atoms): 69 to 1,030 s each on 4 vCPUs (AMD EPYC 9755).", "relaxations with a learned potential, and not DFT (33 atoms): 3 s on one shared H100.", "r²SCAN+rVV10 single point in our DFT code, 7 runs (72 to 73 atoms): 25 to 169 s each on 16 vCPUs (AMD EPYC, AMD EPYC 9755, Intel Xeon, Intel Xeon 6975P-C).", "r²SCAN+rVV10 relaxation in our DFT code, 15 runs (73 atoms): 98 to 447 s each on 16 vCPUs (AMD EPYC 9755, Intel Xeon 6975P-C).", "HSE06 single point in our DFT code (72 atoms): 18 s on one H200.", "HSE06 relaxation in our DFT code, 17 runs (73 atoms): 12 to 61 s each on one H100.", "HSE06 search for a lower electronic state in our DFT code, 8 runs (73 atoms): 27 to 45 s each on one H100.", "r²SCAN+rVV10 search for a lower electronic state in our DFT code, 9 runs (73 atoms): 202 to 517 s each on 16 vCPUs (AMD EPYC 9755, Intel Xeon 6975P-C).", "screened hybrid single point in our DFT code (72 atoms): 23 s on one H200.", "screened hybrid single point with a search for a lower electronic state in our DFT code, 5 runs (73 atoms): 33 to 93 s each on one H100.", "rev-vdW-DF2 single point in our DFT code (72 atoms): 17 s on 16 vCPUs (AMD EPYC).", "rev-vdW-DF2 relaxation with a search for a lower electronic state in our DFT code, 5 runs (73 atoms): 99 to 262 s each on 16 vCPUs (AMD EPYC 9755).", "r²SCAN+rVV10 spin–orbit single point in our DFT code (72 atoms): 10 s on one H200.", "r²SCAN+rVV10 spin–orbit single point with a search for a lower electronic state in our DFT code, 5 runs (73 atoms): 21 to 30 s each on one H100."]}